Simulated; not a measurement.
{"formula": "CuC2H3PO3·H2O", "space_group": "P2_1/c", "property": "a calculation that gave no result", "of": {"calculation": "magnetocrystalline anisotropy", "settings": {"functional": "r2SCAN", "self-consistent": false}}, "method": {"name": "magnetocrystalline anisotropy, for the crystal as relaxed in r²SCAN+rVV10", "program": "dft"}, "notes": ["The remaining notes are on the crystal's structure and ground state.", "r²SCAN binds monovalent Cu in oxides too weakly against divalent Cu and the metal, by about 0.1 eV for each Cu atom in our test against measurement. So it makes Cu₂O unstable against CuO and Cu, though the real one is stable.", "Without a U, the gap in r²SCAN+rVV10 of a compound with moments on an open d shell can be several times too narrow.", "r²SCAN+rVV10 can choose the wrong magnetic order, or give one to a crystal that really has none."], "caution": "The crystal's structure or ground state is in some doubt; see the notes after the results.", "structure": {"cell": {"a": 9.681, "b": 7.545, "c": 7.178, "beta": 95.34}, "sites": [["Cu", "4e", 0.0453, 0.1882, 0.0658], ["H", "4e", 0.1902, 0.562, 0.6501], ["H", "4e", 0.2015, 0.072, 0.3183], ["H", "4e", 0.3537, 0.677, 0.3721], ["H", "4e", 0.4155, 0.1453, 0.6305], ["H", "4e", 0.4588, 0.521, 0.7066], ["C", "4e", 0.3343, 0.5703, 0.271], ["C", "4e", 0.4359, 0.0376, 0.7296], ["P", "4e", 0.1603, 0.5491, 0.1686], ["O", "4e", 0.0651, 0.5064, 0.3223], ["O", "4e", 0.1252, 0.7268, 0.0713], ["O", "4e", 0.1551, 0.1043, 0.5272], ["O", "4e", 0.2118, 0.0626, 0.1819]], "relaxed_in": "r²SCAN+rVV10", "starting_structure": "a measured one from the Crystallography Open Database"}, "ground_state": {"method": "r²SCAN+rVV10", "program": "dft", "energy_above_hull_meV_per_atom": 179, "magnetic_order": "antiferromagnetic", "kind_of_order_is_decided_in_this_method": false}, "notes_on_the_results": {"notes": ["The anisotropy is not settled, since second variation couldn't be solved, and self-consistent runs alone aren't made for an order of so low a symmetry. The finest k-mesh has 24 points, with a smearing of 0.05 eV.", "The remaining notes are on the crystal's structure and ground state.", "The magnetic order is undecided, since the lowest states are too close to rank with confidence.", "The gap depends on the order: in r²SCAN+rVV10 and on the same k-points, another state, with a net moment of 0.5 μB per formula unit, has a gap that is 0.05 eV narrower."]}, "run_times": {"this_calculation": ["r²SCAN single point with force-theorem magnetic anisotropy, stopped by an error (52 atoms, 24 k-points, spin-polarised): 93 s on 16 vCPUs (AMD EPYC).", "r²SCAN single point (52 atoms, 24 k-points, spin-polarised): 56 s on 16 vCPUs (AMD EPYC).", "pymatgen, Ewald sums of magnetic dipoles: 1 s on 4 vCPUs (AMD EPYC).", "Together these used 40 vCPU-minutes."]}}